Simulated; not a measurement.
{"formula": "ZrPtAl", "space_group": "P-62c", "property": "electric field gradients and quadrupole couplings", "method": {"name": "r²SCAN", "program": "dft", "known_error": "These runs use's own PAW data, which differ from the ground state's."}, "notes": ["The gradients are for atoms at rest. Vzz is the tensor's principal value of largest size. A coupling is the size of eQVzz/h, for the isotope's tabulated quadrupole moment Q (Stone, IAEA, INDC(NDS)-0833, 2021). A site's number counts its element's sites in the structure's order.", "Spin–orbit coupling is left out, which can move the gradients at and beside Pt. In our tests it moved some heavy elements' by next to nothing, and Bi's in Bi₂Se₃ by over half."], "caution": "Some of these results are doubtful; see the notes after them.", "structure": {"cell": {"a": 7.119, "c": 7.27}, "sites": [["Zr", "6h", 0.0186, 0.4133, 0.25], ["Pt", "2b", 0, 0, 0.25], ["Pt", "4f", "1/3", "2/3", 0.5265], ["Al", "6g", 0.743, 0, 0]], "relaxed_in": "r²SCAN", "starting_structure": "a calculated one from the Materials Project"}, "values": {"sites": {"Zr": {"Vzz_1e21_V_per_m2": 5.49, "asymmetry": 0.62, "isotope": "91Zr", "quadrupole_coupling_size_MHz": 23.4, "highest_NQR_line_MHz": 6.58}, "Pt1": {"Vzz_1e21_V_per_m2": 20.0, "asymmetry": 0.0, "Vzz_axis": "along c"}, "Pt2": {"Vzz_1e21_V_per_m2": 22.0, "asymmetry": 0.0, "Vzz_axis": "along c"}, "Al": {"Vzz_1e21_V_per_m2": 0.85, "asymmetry": 0.58, "isotope": "27Al", "quadrupole_coupling_size_MHz": 3.0, "highest_NQR_line_MHz": 0.852}}}, "ground_state": {"method": "r²SCAN", "program": "dft", "energy_above_hull_meV_per_atom": 0, "magnetic_order": "none"}, "notes_on_the_results": {"notes": ["By Löwdin's projections in the DFT code, Pt1's d orbitals hold 8.96 electrons, and dxy + dx²−y² − (dxz + dyz)/2 − dz² is −0.05, with z along the axis of Vzz; Pt2's d orbitals hold 8.86 electrons, and dxy + dx²−y² − (dxz + dyz)/2 − dz² is +0.01, with z along the axis of Vzz. These counts move charge from anions to cations, so they compare only between sites with like neighbours, and to about 0.03 electron. A positive imbalance makes Vzz more positive, but uneven p orbitals, which aren't counted, often outweigh it.", "The gradient at Pt1 and Pt2 is what is left of large parts that cancel.", "At Zr and Al, a coarser mesh of k-points may change the gradient by up to a quarter, or by 0.04 × 10²¹ V/m² where it is small.", "We haven't compared a gradient at Pt1 and Pt2 with measurement, so the known error doesn't cover it.", "The remaining notes are on the crystal's structure and ground state.", "Spin–orbit coupling takes the ground state's density of states at the Fermi level from 0.64 to 0.47 per eV per atom. So large a change may come from a sharp peak, and is then unreliable."]}, "run_times": {"this_property": ["r²SCAN single point with electric field gradients (18 atoms, 9×9×9 k-mesh): 2.6 min on 4 vCPUs (Intel Xeon).", "r²SCAN single point with electric field gradients on a coarser k-mesh as a check (18 atoms, 7×7×7 k-mesh): 91 s on 4 vCPUs (Intel Xeon).", "r²SCAN single point (18 atoms, 7×7×7 k-mesh): 26 s on 4 vCPUs (AMD EPYC).", "Together these used 18 vCPU-minutes."]}}